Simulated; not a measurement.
{"formula": "In2Ga3Bi2", "space_group": "C2/m", "property": "orbital make-up of the electronic states", "method": {"name": "r²SCAN+rVV10, with Löwdin's projections of the states", "program": "our DFT code", "known_error": "In our tests on 61 crystals, our DFT code and VASP agreed within 0.05 eV on a centre and 1 point on a share nine times in ten, but another choice of orbitals often changes a share by 10 to 60% of itself, and typically moves a centre by 0.1 eV, or by 0.3 for an early metal's d and 0.7 for a metal's p."}, "notes": ["Our DFT code projects the states on free atoms' orbitals, made orthogonal by Löwdin's method, and our own script averages over energy, so counts and shares are approximate.", "A shell's centre is the mean energy of the middle 80% of its filled states, over all its element's atoms, and its marks are the means around their 10% and 90% points. Its count includes its share of the bonds, so a formally empty shell has one too.", "Energies are from the Fermi level, and states are counted down to −17 eV. A shell may have gaps between its marks, so its centre is a mean and needn't be a level. Weight in a distant band can pull a mark far out, and the centre too.", "Densities of states are of both spins, and are converged to about 5%, except beside narrow peaks and in dips. Those at the Fermi level are averaged over about 0.1 eV, so beside a steep edge they take in its tail.", "The rest of the states lies in shells that aren't named, such as most elements' outer s, or in no orbital, as between the atoms.", "These states are calculated without spin–orbit coupling, which would split Bi 6p and In 5p."], "values": {"filled_shells": {"In 5s": {"electrons_per_atom": 1.3, "centre_eV": -4.62, "lower_mark_eV": -8.5, "upper_mark_eV": -0.9}, "In 5p": {"electrons_per_atom": 1.7, "centre_eV": null, "lower_mark_eV": null, "upper_mark_eV": -0.7}, "Ga 4s": {"electrons_per_atom": 1.2, "centre_eV": -5.76, "lower_mark_eV": -9.5, "upper_mark_eV": -1.4}, "Ga 4p": {"electrons_per_atom": 1.9, "centre_eV": null, "lower_mark_eV": null, "upper_mark_eV": -0.7}, "Bi 6s": {"electrons_per_atom": 1.7, "centre_eV": -10.64, "lower_mark_eV": -12.2, "upper_mark_eV": -4.4}, "Bi 6p": {"electrons_per_atom": 3.0, "centre_eV": -2.83, "lower_mark_eV": -6.8, "upper_mark_eV": -0.5}}, "states_at_the_fermi_level_per_eV_per_atom": 0.4, "mean_states_per_eV_per_atom_in_ranges_from_the_fermi_level": {"−1.5 to 0 eV": 0.46, "−0.3 to 0 eV": 0.42, "0 to 0.3 eV": 0.43, "0 to 1.5 eV": 0.43}, "shares_at_the_fermi_level_percent": {"Bi 6p": 34, "Ga 4p": 26, "In 5p": 15, "In 5s": 11, "Ga 4s": 9, "Bi 6s": 2, "the rest": 2}, "states_at_the_fermi_level_per_eV_per_atom_of_its_element": {"In 5s": 0.16, "In 5p": 0.21, "Ga 4s": 0.087, "Ga 4p": 0.25, "Bi 6s": 0.032, "Bi 6p": 0.48}}, "structure": {"cell": {"a": 12.388, "b": 4.149, "c": 6.891, "beta": 100.58}, "sites": [["In", "4i", 0.1448, 0, 0.6717], ["Ga", "2a", 0, 0, 0], ["Ga", "4i", 0.2143, 0, 0.1089], ["Bi", "4i", 0.4146, 0, 0.6865]], "relaxed_in": "r²SCAN+rVV10", "starting_structure": "a calculated one from the Alexandria database"}, "ground_state": {"method": "r²SCAN+rVV10", "program": "our DFT code", "energy_above_hull_meV_per_atom": 116, "magnetic_order": "none"}, "notes_on_the_results": {"notes": ["Part of In 5p lies far down, among the s bands, which pull its lower mark down to −10.7 eV, and can pull its centre too, which comes out at −3.90 eV, so neither is given as a value.", "Part of Ga 4p lies far down, among the s bands, which pull its lower mark down to −9.9 eV, and can pull its centre too, which comes out at −3.87 eV, so neither is given as a value.", "Within 1.5 eV of the Fermi level the density of states, per eV and atom and averaged over about 0.1 eV, is highest (0.54) at −1.20 eV. Within 1.5 eV of the Fermi level it is lowest (0.39) at +1.15 eV."]}, "run_times": {"this_property": ["Our DFT code, r²SCAN+rVV10 single point with density of states (7 atoms, 486 k-points, 2,890-point k-mesh for the density of states): 43 s on 16 vCPUs (AMD EPYC)."]}}